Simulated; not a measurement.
{"what": "Decomposition of BH2OCH(CH2N(CH3)2)(CH3) in the gas", "formula": "BC5H14NO", "about": "The first step by which one uncharged molecule falls into two, in the gas, which competes with atomic layer deposition. Routes of several steps, chains of radicals, reactions between molecules and those on surfaces weren't searched, and any of them can be far faster. The molecule is a precursor, a co-reactant or a possible by-product of a cycle that deposits a conductor, and may never have been made. Formulas show which atoms are joined, and no multiple bonds.", "method": {"program": "The DFT code, in Gaussian basis sets, with all electrons and scalar relativity (X2C), but for the values that are marked as in plane waves.", "search": "The learned potential OrbMol-v2 searched each species' shapes, conformers and spins. It also ranked the breaking of every bond outside a ring, and the usual eliminations, in which an atom or group moves through a ring of up to six to another that then leaves. It sought the saddles of up to six with low products. DFT followed the loss of each ligand from a metal, and what the potential found likeliest of the rest. Retro-ene steps, those that break two bonds of a ring, and most within one alkyl group weren't searched.", "structures": "The lowest few forms of each low spin, and the saddles, were relaxed in PBE0-D3(BJ), which also gave the harmonic vibrations. That used x2c-TZVPPall on C and H, and the energies' basis on other atoms.", "energies": "Single points on those structures, each with a search for lower electronic states, in x2c-TZVPPall (quadruple zeta from K on) with added diffuse functions, and with no counterpoise correction. Open shells are unrestricted, and so is a singlet where that lowers it. Each species has the spin that is lowest in ωB97M-V, which is the main method, and a saddle has the molecule's. ωB97M(2) is a double hybrid, which can fail badly for a partly filled d shell.", "CCSD(T)": "On restricted Hartree–Fock orbitals, in x2c-TZVPPall, plus MP2's change on going to x2c-QZVPPall with added diffuse functions. Hf to Hg instead have cc-pwCVTZ-PP and cc-pwCVQZ-PP, with core potentials. The valence is correlated, with any shells just under it. It isn't extrapolated to a complete basis.", "plane_waves": "Four functionals that are used on metals' surfaces are shown for comparison, and enter no rate. They are PAW single points on the same structures and spins, with 10 Å or more between periodic images, and cutoffs centred on 510 or 570 eV. RPBE has no dispersion, and optB88-vdW is close kin to rev-vdW-DF2, so their agreement shows little.", "thermal_terms": "An ideal gas of rigid rotors with unscaled harmonic vibrations, in one conformer. The entropy of modes under about 100 cm⁻¹ is damped by Grimme's formula. All the methods share these terms, and the spin–orbit shift.", "charges_and_bond_orders": "Intrinsic charges come from the DFT code's own form of intrinsic atomic orbitals, and bond orders are Wiberg–Mayer indices in similar orbitals.", "rates": "A channel with a saddle has transition-state theory's rate, with no tunnelling. One without is a rough ceiling, as no path was calculated: the equilibrium constant, times the rate at which its products would rejoin at every collision of hard spheres 5 Å across. That ceiling and kT/h cap every channel. A barrier to rejoining, a change of spin or the need to line up can make the real rate lower by powers of ten. Each is then slowed to 100 Pa of N2 by Lindemann and Hinshelwood's formula, with strong collisions and harmonic states. They're forward rates alone, and an error of 10 kJ/mol changes one 8-fold at 300 °C. The shared entropies' error can be tenfold too, and isn't in the spread."}, "check_against_measurements": "On 36 measured main-group bond enthalpies (nearly all to H, halogens or alkyls, and none of them to Ga or In), ωB97M-V is off by a mean of 10 kJ/mol (3.1%), and passes the marks that were set beforehand. A check on 9 measured activation energies (of β-hydride elimination from alkyls of B, Al and Ga, and of the decay of SiH4, Si2H6 and GeH4) missed its marks, as only 5 gave a saddle in PBE0. With ωB97M-V added for such saddles, 9 of the same cases give one, and ωB97M-V is off by a mean of 10 kJ/mol (6.3%), and most on Si2H6, whose saddle lies under its products. Its changes between like molecules are 83% off, and too few are clear for a verdict. Those had too few cases like this molecule's fastest channel to check it. Against 5 measured rates of silanes' and aluminium alkyls' eliminations at high pressure, the rates were off by a mean factor of 18.1 in ωB97M-V, 19.8 in PBE0-D3(BJ) and 86.0 in r²SCAN-D4. As free-energy barriers, in ωB97M-V, 8 differences between them of over 0.2 eV (0.68 on average) were 29% off, and 100% had the right sign. So ωB97M-V missed our pass mark (tenfold, with differences under 50% off and 85% right in sign). No transition metal's rate was checked, nor the slowing at low pressure.", "searched": {"starts_of_the_molecule": 44, "channels_ranked_by_the_learned_potential": 17, "saddles_sought": 5, "saddles_that_it_found": 3}, "doubts": ["Some of these results are doubtful; see the notes after them."], "channels": [{"reaction": "BH2OCH(CH2N(CH3)2)(CH3) → BH2OCH(CH2NCH3)(CH3) + CH3", "how": "a covalent bond breaks", "products_less_the_molecule": {"enthalpy_at_298_K_kJ_per_mol": {"ωB97M-V": 301.9, "PBE0-D3(BJ)": 275.6, "r²SCAN-D4": 245.5, "ωB97M(2)": 314.2, "CCSD(T)": 313.1}, "agreement": "They agree on its sign, and span 69 kJ/mol, or 23% of ωB97M-V's.", "the_same_in_plane_waves": {"rev-vdW-DF2": 263.8, "r²SCAN+rVV10": 248.6, "optB88-vdW": 259.4, "RPBE": 213.6}, "PBE0-D3(BJ)_entropy_at_298_K_and_1_bar_J_per_mol_K": 188}, "ceiling_on_the_forward_rate_at_300_°C": {"log10_per_s_in_100_Pa_of_N2": {"ωB97M-V": -7.5, "PBE0-D3(BJ)": -5.1, "r²SCAN-D4": -2.4, "ωB97M(2)": -8.6, "CCSD(T)": -8.5}, "in_ωB97M-V": {"at_high_pressure": {"log10_per_s": -7.5, "Arrhenius_energy_kJ_per_mol": 304, "log10_of_the_prefactor_per_s": 20.1}, "log10_of_the_share_of_10_Pa_of_this_reactant_that_this_step_alone_would_split_at_equilibrium": -6.8}}}, {"reaction": "BH2OCH(CH2N(CH3)2)(CH3) → CH3N(CH3)CH2CHCH2 + BH2OH", "how": "H moves from C to O through a ring of 4 atoms, and the bond between that O and C breaks", "products_less_the_molecule": {"enthalpy_at_298_K_kJ_per_mol": {"ωB97M-V": 113.3, "PBE0-D3(BJ)": 124.7, "r²SCAN-D4": 118.4, "ωB97M(2)": 117.5, "CCSD(T)": 112.7}, "agreement": "They agree on its sign, and span 12 kJ/mol, or 11% of ωB97M-V's.", "the_same_in_plane_waves": {"rev-vdW-DF2": 110.5, "r²SCAN+rVV10": 123.4, "optB88-vdW": 106.1, "RPBE": 56.9}, "PBE0-D3(BJ)_entropy_at_298_K_and_1_bar_J_per_mol_K": 205}, "saddle": {"notes": "It's the lowest of 40 tries with the learned potential, refined in PBE0-D3(BJ). Only the potential's own saddle, which lies close by, was followed downhill to both sides.", "over_the_molecule": {"enthalpy_at_298_K_kJ_per_mol": {"ωB97M-V": 254.7, "PBE0-D3(BJ)": 251.5, "r²SCAN-D4": 244.4, "ωB97M(2)": 256.7, "CCSD(T)": 257.6}, "agreement": "They agree on its sign, and span 13 kJ/mol, or 5% of ωB97M-V's.", "the_same_in_plane_waves": {"rev-vdW-DF2": 231.4, "r²SCAN+rVV10": 244.6, "optB88-vdW": 236.7, "RPBE": 236.1}, "PBE0-D3(BJ)_entropy_at_298_K_and_1_bar_J_per_mol_K": -4}, "in_PBE0-D3(BJ)": {"imaginary_wavenumber_cm⁻¹": 1528, "breaking": [{"bond": "C–H", "length_Å": 1.6, "PBE0_order": 0.33}, {"bond": "C–O", "length_Å": 1.616, "PBE0_order": 0.67}], "forming": [{"bond": "O–H", "length_Å": 1.132, "PBE0_order": 0.48}], "atoms_Å": "B 0.000 0.000 0.000; H 0.701 0.932 0.316; H -0.507 -0.587 0.931; O -0.970 0.314 -1.089; C -1.133 -0.971 -2.057; H -0.856 -0.560 -3.027; C -2.531 -1.270 -1.830; H -2.748 -2.192 -1.300; H -3.220 -1.047 -2.637; H -2.038 -0.032 -0.945; C -0.099 -1.907 -1.475; H 0.367 -2.532 -2.241; H -0.570 -2.543 -0.726; N 0.925 -1.098 -0.770; C 1.708 -1.903 0.173; H 1.027 -2.396 0.863; H 2.366 -1.242 0.735; H 2.304 -2.645 -0.362; C 1.826 -0.438 -1.730; H 2.538 0.171 -1.177; H 1.245 0.210 -2.382; H 2.356 -1.187 -2.324"}}, "forward_rate_at_300_°C": {"log10_per_s_in_100_Pa_of_N2": {"ωB97M-V": -10.2, "PBE0-D3(BJ)": -9.9, "r²SCAN-D4": -9.3, "ωB97M(2)": -10.4, "CCSD(T)": -10.5}, "in_ωB97M-V": {"at_high_pressure": {"log10_per_s": -10.2, "Arrhenius_energy_kJ_per_mol": 262, "log10_of_the_prefactor_per_s": 13.6}, "log10_of_the_share_of_10_Pa_of_this_reactant_that_this_step_alone_would_split_at_equilibrium": 0.0}}}, {"reaction": "BH2OCH(CH2N(CH3)2)(CH3) → BH2OCHCH2N(CH3)2 + CH3", "how": "a covalent bond breaks", "products_less_the_molecule": {"enthalpy_at_298_K_kJ_per_mol": {"ωB97M-V": 346.9, "PBE0-D3(BJ)": 333.7, "r²SCAN-D4": 310.9, "ωB97M(2)": 352.5, "CCSD(T)": 346.9}, "agreement": "They agree on its sign, and span 42 kJ/mol, or 12% of ωB97M-V's.", "the_same_in_plane_waves": {"rev-vdW-DF2": 332.8, "r²SCAN+rVV10": 312.4, "optB88-vdW": 326.3, "RPBE": 296.0}, "PBE0-D3(BJ)_entropy_at_298_K_and_1_bar_J_per_mol_K": 176}, "ceiling_on_the_forward_rate_at_300_°C": {"log10_per_s_in_100_Pa_of_N2": {"ωB97M-V": -12.2, "PBE0-D3(BJ)": -11.0, "r²SCAN-D4": -8.9, "ωB97M(2)": -12.7, "CCSD(T)": -12.2}, "in_ωB97M-V": {"at_high_pressure": {"log10_per_s": -12.2, "Arrhenius_energy_kJ_per_mol": 350, "log10_of_the_prefactor_per_s": 19.7}, "log10_of_the_share_of_10_Pa_of_this_reactant_that_this_step_alone_would_split_at_equilibrium": -9.1}}}, {"reaction": "BH2OCH(CH2N(CH3)2)(CH3) → CH3CHCHN(CH3)CH3 + BH2OH", "how": "an elimination", "products_less_the_molecule": {"enthalpy_at_298_K_kJ_per_mol": {"ωB97M-V": 87.4, "PBE0-D3(BJ)": 91.0, "r²SCAN-D4": 83.8, "ωB97M(2)": 92.7, "CCSD(T)": 90.3}, "agreement": "They agree on its sign, and span 9 kJ/mol, or 10% of ωB97M-V's.", "the_same_in_plane_waves": {"rev-vdW-DF2": 77.6, "r²SCAN+rVV10": 89.2, "optB88-vdW": 74.3, "RPBE": 20.6}, "PBE0-D3(BJ)_entropy_at_298_K_and_1_bar_J_per_mol_K": 210}, "saddle": "In 48 tries the learned potential found no saddle that joins these, which doesn't show that there is none. It has no rate."}], "these_channels_together": {"conditions": "10 Pa of the vapour in 100 Pa of N2. In ωB97M-V at 300 °C the fastest is BH2OCH(CH2N(CH3)2)(CH3) → BH2OCH(CH2NCH3)(CH3) + CH3, which has only a ceiling. It's for single molecules, with no oligomer counted.", "fastest_of_them_at_300_°C": "the same in every method", "log10_of_the_ceiling_on_the_forward_rate_per_s": {"100 °C": {"ωB97M-V": -22.2, "PBE0-D3(BJ)": -18.6, "r²SCAN-D4": -14.4, "ωB97M(2)": -23.2, "CCSD(T)": -23.2}, "200 °C": {"ωB97M-V": -13.4, "PBE0-D3(BJ)": -10.5, "r²SCAN-D4": -7.1, "ωB97M(2)": -14.7, "CCSD(T)": -14.6}, "300 °C": {"ωB97M-V": -7.5, "PBE0-D3(BJ)": -5.1, "r²SCAN-D4": -2.4, "ωB97M(2)": -8.6, "CCSD(T)": -8.5}, "400 °C": {"ωB97M-V": -3.4, "PBE0-D3(BJ)": -1.4, "r²SCAN-D4": 1.0, "ωB97M(2)": -4.4, "CCSD(T)": -4.3}}, "spread_across_methods_in_powers_of_ten": {"100 °C": 8.8, "200 °C": 7.5, "300 °C": 6.3, "400 °C": 5.3}, "°C_at_which_the_ceiling_on_the_forward_rate_reaches_0.01_per_s": {"ωB97M-V": 445, "PBE0-D3(BJ)": 380, "r²SCAN-D4": 310, "ωB97M(2)": 470, "CCSD(T)": 470}, "°C_at_which_BH2OCH(CH2N(CH3)2)(CH3) → BH2OCH(CH2NCH3)(CH3) + CH3_alone_would_split_1%_of_10_Pa_of_its_reactant_at_equilibrium": {"ωB97M-V": 595, "PBE0-D3(BJ)": 520, "r²SCAN-D4": 435, "ωB97M(2)": 630, "CCSD(T)": 630}}, "species": [{"species": "BH2OCH(CH2N(CH3)2)(CH3)", "spin_in_ωB97M-V": "singlet", "in_PBE0-D3(BJ)": {"bond_lengths_Å": {"B–H": [1.21, 1.23], "B–O": [1.45], "C–O": [1.4], "C–H": [1.09, 1.1], "C–C": [1.51, 1.55], "C–N": [1.46, 1.47, 1.49]}, "further_contact_that_closes_a_ring_Å": {"B–N": 1.66}, "dipole_moment_D": 5.02, "highest_filled_level_eV": -6.63, "orbital_gap_eV": 6.27, "zero_point_energy_kJ_per_mol": 517.7, "entropy_at_298_K_J_per_mol_K": 377, "atoms_Å": "B 0.000 0.000 0.000; H -0.774 -0.680 0.662; H 0.830 -0.630 -0.614; O -0.622 1.064 -0.754; C -1.222 1.922 0.169; H -2.191 1.507 0.486; C -1.440 3.292 -0.429; H -0.489 3.732 -0.735; H -2.079 3.215 -1.310; H -1.921 3.962 0.287; C -0.291 1.937 1.414; H -0.827 1.633 2.311; H 0.161 2.915 1.593; N 0.768 0.934 1.141; C 1.940 1.577 0.526; H 2.676 0.811 0.289; H 2.372 2.312 1.209; H 1.623 2.060 -0.395; C 1.166 0.185 2.333; H 0.289 -0.307 2.748; H 1.613 0.847 3.078; H 1.890 -0.575 2.043"}}, {"species": "BH2OCH(CH2NCH3)(CH3)", "spin_in_ωB97M-V": "doublet", "in_PBE0-D3(BJ)": {"bond_lengths_Å": {"B–H": [1.22, 1.26], "B–O": [1.44], "C–O": [1.4], "C–H": [1.09, 1.1], "C–C": [1.51, 1.54], "C–N": [1.42, 1.44]}, "further_contact_that_closes_a_ring_Å": {"B–N": 1.5}, "atoms_Å": "B 0.000 0.000 0.000; H 0.398 0.012 1.155; H -0.588 -1.109 -0.111; O -0.758 1.143 -0.438; C -0.564 1.283 -1.820; H -1.221 0.577 -2.357; C -0.862 2.690 -2.273; H -0.707 2.797 -3.349; H -0.216 3.398 -1.750; H -1.898 2.942 -2.048; C 0.887 0.843 -2.060; H 1.069 0.414 -3.050; H 1.582 1.687 -1.924; N 1.103 -0.112 -1.011; C 2.207 -1.009 -1.033; H 2.209 -1.608 -1.949; H 2.158 -1.669 -0.169; H 3.150 -0.451 -1.004"}}, {"species": "CH3", "spin_in_ωB97M-V": "doublet", "in_PBE0-D3(BJ)": {"bond_lengths_Å": {"C–H": [1.08]}, "atoms_Å": "C 0.000 0.000 0.000; H 0.208 0.568 0.894; H -0.318 -1.029 0.076; H 0.110 0.460 -0.970"}}, {"species": "BH2OCHCH2N(CH3)2", "spin_in_ωB97M-V": "doublet", "in_PBE0-D3(BJ)": {"bond_lengths_Å": {"B–H": [1.21, 1.22], "B–O": [1.48], "C–O": [1.34], "C–H": [1.08, 1.09, 1.1], "C–C": [1.49], "C–N": [1.46, 1.47, 1.49]}, "further_contact_that_closes_a_ring_Å": {"B–N": 1.65}, "atoms_Å": "B 0.000 0.000 0.000; H 1.184 -0.241 0.012; H -0.623 -0.542 -0.893; O -0.303 1.436 0.141; C -1.416 1.593 0.866; H -1.634 2.573 1.267; C -1.890 0.305 1.438; H -2.637 -0.194 0.807; H -2.291 0.376 2.453; N -0.673 -0.559 1.394; C 0.204 -0.259 2.536; H 0.438 0.803 2.527; H -0.293 -0.522 3.473; H 1.126 -0.827 2.431; C -0.984 -1.987 1.349; H -1.632 -2.180 0.497; H -0.058 -2.546 1.221; H -1.474 -2.303 2.272"}}, {"species": "BH2OH", "spin_in_ωB97M-V": "singlet", "in_PBE0-D3(BJ)": {"bond_lengths_Å": {"B–H": [1.2], "B–O": [1.35], "O–H": [0.96]}, "atoms_Å": "B 0.000 0.000 0.000; H 0.558 0.922 0.530; H -0.469 0.074 -1.097; O -0.123 -1.183 0.635; H 0.269 -1.191 1.510"}}, {"species": "CH3N(CH3)CH2CHCH2", "spin_in_ωB97M-V": "singlet", "in_PBE0-D3(BJ)": {"bond_lengths_Å": {"C–H": [1.08, 1.09, 1.1, 1.11], "C–C": [1.32, 1.49], "C–N": [1.44, 1.45]}, "atoms_Å": "C 0.000 0.000 0.000; H 0.914 -0.580 0.083; H -0.732 -0.118 0.790; C -0.204 0.820 -1.020; H -1.131 1.382 -1.090; C 0.775 1.063 -2.121; H 1.125 2.099 -2.055; H 1.661 0.416 -1.980; N 0.184 0.893 -3.434; C 1.057 1.392 -4.469; H 1.279 2.446 -4.294; H 2.015 0.843 -4.521; H 0.567 1.304 -5.440; C -0.183 -0.482 -3.684; H -0.689 -0.558 -4.647; H -0.863 -0.835 -2.909; H 0.693 -1.155 -3.701"}}, {"species": "CH3CHCHN(CH3)CH3", "spin_in_ωB97M-V": "singlet", "in_PBE0-D3(BJ)": {"bond_lengths_Å": {"C–H": [1.08, 1.09, 1.1], "C–C": [1.34, 1.49], "C–N": [1.38, 1.44]}, "atoms_Å": "C 0.000 0.000 0.000; H 0.729 -0.783 0.218; H 0.479 0.964 0.195; H -0.814 -0.097 0.726; C -0.492 -0.098 -1.405; H -1.197 0.658 -1.734; C -0.122 -1.073 -2.239; H 0.606 -1.809 -1.905; N -0.585 -1.314 -3.518; C -1.485 -0.349 -4.085; H -1.844 -0.713 -5.048; H -2.345 -0.211 -3.428; H -1.012 0.634 -4.238; C 0.368 -1.870 -4.445; H 1.080 -1.122 -4.828; H 0.939 -2.659 -3.953; H -0.156 -2.310 -5.296"}}], "relaxed_again_in_plane_waves": {"method": "From the same search, relaxed in rev-vdW-DF2 with the spin held, and with vibrations by finite differences. Its entropy is harmonic, at 1 bar, with softer modes raised to 50 cm⁻¹.", "species": [{"species": "BH2OCH(CH2N(CH3)2)(CH3)", "in_rev-vdW-DF2": {"spin": "singlet", "entropy_at_298_K_J_per_mol_K": 379, "wavenumbers_cm⁻¹_(imaginary_as_negative)": "53 203 224 241 253 294 332 341 398 423 443 534 581 628 804 832 859 872 900 959 983 997 1006 1063 1079 1092 1100 1130 1160 1185 1192 1236 1262 1300 1308 1334 1357 1382 1409 1429 1432 1440 1445 1452 1453 1464 2312 2441 2842 2941 2944 2949 2958 3007 3024 3026 3028 3034 3058 3066"}}]}, "notes_on_the_results": {"doubts": ["The total lacks BH2OCH(CH2N(CH3)2)(CH3) → CH3CHCHN(CH3)CH3 + BH2OH, which has no rate but may be faster."]}, "run_times": ["search over shapes, conformers and spins, with the learned potential OrbMol-v2, 7 runs (4 to 22 atoms): 16 to 66 s each on 4 vCPUs (AMD EPYC, Intel Xeon).", "rev-vdW-DF2 relaxations and vibrations in plane waves, in the DFT code (22 atoms): 3,363 s on 8 vCPUs (Intel Xeon).", "single points in four functionals in plane waves, in the DFT code, 9 runs (4 to 22 atoms): 57 to 284 s each on 8 vCPUs (AMD EPYC, Intel Xeon).", "PBE0-D3(BJ) relaxations and vibrations, in the DFT code, 5 runs (17 to 22 atoms): 38 to 116 s each on 8 vCPUs (AMD EPYC, Intel Xeon).", "single points in four functionals, with PBE0's charges and bond orders, in the DFT code, 6 runs (17 to 22 atoms): 35 to 84 s each on 8 vCPUs (AMD EPYC, Intel Xeon).", "survey of the ways to fall apart, with the learned potential OrbMol-v2 (22 atoms): 77 s on 4 vCPUs (Intel Xeon).", "CCSD(T) in a triple-zeta basis, and MP2 in a quadruple-zeta one, in the DFT code, 6 runs (17 to 22 atoms): 51 to 739 s each on 16 vCPUs (AMD EPYC, Intel Xeon).", "PBE0-D3(BJ) relaxations and vibrations, in the DFT code, 2 runs (4 to 5 atoms): 8 to 24 s each on 4 vCPUs (AMD EPYC).", "single points in four functionals, with PBE0's charges and bond orders, in the DFT code, 2 runs (4 to 5 atoms): 8 to 13 s each on 4 vCPUs (AMD EPYC).", "CCSD(T) in a triple-zeta basis, and MP2 in a quadruple-zeta one, in the DFT code, 2 runs (4 to 5 atoms): 4 to 5 s each on 4 vCPUs (AMD EPYC).", "search for a saddle point, with the learned potential OrbMol-v2, 5 runs (22 atoms): 290 to 763 s each on 4 vCPUs (AMD EPYC, Intel Xeon).", "PBE0-D3(BJ) saddle search and vibrations, in the DFT code (22 atoms): 81 s on 8 vCPUs (AMD EPYC)."]}